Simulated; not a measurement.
{"formula": "CoAl2", "space_group": "P4/mmm", "property": "plasma frequency and Fermi velocity", "method": {"name": "r²SCAN", "program": "The DFT code and BoltzTraP2 26.3.1", "known_error": "In our tests on 28 metals, its plasma frequencies missed the measured ones by 13% in the median and were mostly too high, most of all in the magnets Fe and FeSn, at 1.7 and 2.6 times the measured."}, "notes": ["BoltzTraP2 interpolated the bands from 405 irreducible k-points. The sums over the Fermi surface are at 300 K, without spin–orbit coupling. The plasma frequency is Drude's, unscreened. All electrons are taken to have one mean free path λ, which isn't calculated. Correlations that make electrons heavier are left out.", "The remaining notes are on the crystal's structure and ground state.", "r²SCAN puts the magnetic metals Cr, Fe and Co too low in energy beside many of their compounds, so one that has been made can seem unstable, most of all where that element is among its competing phases."], "caution": "The crystal's structure or ground state is in some doubt; see the notes after the results.", "values": {"plasma_frequency_eV": 5.88, "rms_fermi_velocity_1e5_m_per_s": 6.45, "resistivity_times_mean_free_path_1e-16_ohm_m2": 11.1, "lowest_plasma_frequency_eV": 4.72, "highest_plasma_frequency_eV": 6.39, "resistivity_times_mean_free_path_along_best_axis_1e-16_ohm_m2": 9.46, "resistivity_times_mean_free_path_along_worst_axis_1e-16_ohm_m2": 17.3}, "structure": {"cell": {"a": 4.086, "c": 2.627}, "sites": [["Co", "1a", 0, 0, 0], ["Al", "2e", 0, 0.5, 0.5]], "relaxed_in": "r²SCAN", "starting_structure": "a calculated one from the Alexandria database"}, "ground_state": {"method": "r²SCAN", "program": "dft", "energy_above_hull_meV_per_atom": 79, "magnetic_order": "none"}, "notes_on_the_results": {"notes": ["The plasma frequency is 6.39 eV in the ab plane and 4.72 along c, with a root mean square of 5.88. On their own k-mesh, these sums have 0.47 states per eV and atom at the Fermi level.", "The resistivity times λ is 9.46 × 10⁻¹⁶ Ω m² in the ab plane and 17.3 along c, with a harmonic mean of 11.1.", "The remaining notes are on the crystal's structure and ground state.", "The crystal's relaxation began in space group I4/mcm with 6 atoms in the primitive cell, and ended within 0.03 Å of the higher symmetry of space group P4/mmm.", "Another structure of this formula, one from Alexandria in space group Fd-3m, lies 34 meV per atom below the crystal."]}, "run_times": {"this_property": ["r²SCAN single point with band energies, 3 runs (3 atoms, 980 k-points): from 8 s (bands at 165 k-points) to 9 s (bands at 405 k-points) on 4 vCPUs (Intel Xeon), summing to 25 s.", "BoltzTraP2, band interpolation and Boltzmann transport, 2 runs (3 atoms, 3 bands): 6 s (165 irreducible k-points) and 6 s (405 irreducible k-points) on 4 vCPUs (AMD EPYC).", "Together these used 2.5 vCPU-minutes."]}}